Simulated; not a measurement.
{"formula": "Ti4O3N", "space_group": "Pm-3m", "property": "barrier to an atom's migration", "of": {"atom": "O", "mechanism": "vacancy", "path": "the easiest"}, "method": {"name": "a search for hops in the learned potential PET-OMat, which gave no path to be calculated in r²SCAN", "program": "UPET 0.3.1 and ASE 3.30", "known_error": "Nonmetals' vacancies in metals weren't tested against measurements, but plain r²SCAN missed 15 measured barriers of other vacancies by 0.12 eV on average; none of those tests was on a magnet."}, "notes": ["Within one search, any second potential only recalculates the energies, with no atom moved, and its figures aren't given here.", "The remaining notes are on the crystal's structure and ground state.", "Without a U, r²SCAN can turn an insulating oxide or halide with moments into a metal.", "r²SCAN can give a metal moments that are too large, or that the real one lacks, and can choose the wrong order."], "caution": "Some of these results are doubtful; see the notes after them.", "values": {"barrier_eV": null}, "structure": {"cell": {"a": 4.262}, "sites": [["Ti", "1a", 0, 0, 0], ["Ti", "3c", 0, 0.5, 0.5], ["O", "3d", 0.5, 0, 0], ["N", "1b", 0.5, 0.5, 0.5]], "relaxed_in": "r²SCAN", "starting_structure": "an ordered model of a disordered alloy, made by putting other elements into a structure from the Materials Project or the Crystallography Open Database and relaxing it with the learned potential PET-OMat"}, "ground_state": {"method": "r²SCAN", "program": "dft", "energy_above_hull_meV_per_atom": 207, "magnetic_order": "ferrimagnetic"}, "notes_on_the_results": {"notes": ["No barrier is given, since the perfect crystal is unstable in the learned potential PET-OMat: relaxed from small random shifts, its atoms end up to 0.2 Å from their sites, and its energy falls by 42 meV per atom, which is too far for the search to follow hops between those sites. That rests on structures that the potential relaxed and DFT didn't."]}, "run_times": {"this_property": ["The learned potential PET-OMat, relaxations and nudged elastic bands for a vacancy's hops, unfinished (63 atoms): 18 s on 16 vCPUs (Intel Xeon)."]}}